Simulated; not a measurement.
{"formula": "MnPaSeS2", "space_group": "P2_1/m", "property": "refractive index and optical absorption", "method": {"name": "r²SCAN by independent particles, moved to HSE06's gap, without excitons, local fields, phonons or spin–orbit coupling", "program": "dft", "known_error": "We have no test on magnets, and in our tests on 54 other crystals with direct gaps over 1.2 eV, it missed the refractive index measured below the gap by 3% on average."}, "notes": ["Spin–orbit coupling, which is left out, splits a partly filled f shell, and may change the gap and this spectrum markedly.", "HSE06 can hold up moments and open a false gap in a compound that is really a metal, as many with one d electron or a mixed valence are.", "The onsets share the error of HSE06's gap. We have no test on such magnets, and in our tests on four magnetic dioxides of actinides HSE06 missed the measured gap by 0.3 eV on average.", "The remaining notes are on the crystal's structure and ground state.", "Few compounds of Pa have been made, so a missing competing phase is likelier than usual.", "A partly filled 5f shell has several states in r²SCAN, and a calculation can end in one that is up to 0.1 eV per atom above the lowest, with another gap and another ranking of the magnetic orders.", "r²SCAN puts the filled 5f levels of protactinium too high and the empty ones too low, so the real gap may be much wider than r²SCAN's.", "r²SCAN can choose the wrong magnetic order, or give one to a crystal that really has none."], "caution": "Some of these results are doubtful; see the notes after them.", "values": {"refractive_index_at_long_wavelengths": 3.43, "electronic_permittivity": 11.7, "refractive_index_at_589_nm": 2.96, "refractive_index_at_589_nm_by_polarisation": {"along b": 2.29, "at 33° from a": 3.15, "at 54° from c": 3.34}, "birefringence_at_long_wavelengths": 0.916, "birefringence_at_589_nm": 1.054, "abbe_number": null, "onset_of_direct_absorption_at_1_per_μm_eV": 1.14, "onset_above_band_gap_eV": 0.1, "onset_of_direct_absorption_at_10_per_μm_eV": 1.24, "direct_absorption_at_589_nm_per_μm": 9.4, "efficiency_of_an_ideal_solar_cell_0.5_μm_thick_by_direct_absorption_percent": 29.7}, "structure": {"cell": {"a": 7.373, "b": 3.808, "c": 8.418, "beta": 111.22}, "sites": [["Mn", "2e", 0.1947, 0.25, 0.181], ["Pa", "2e", 0.7663, 0.25, 0.2744], ["Se", "2e", 0.5645, 0.25, 0.8478], ["S", "2e", 0.0631, 0.25, 0.8613], ["S", "2e", 0.1843, 0.25, 0.4744]], "relaxed_in": "r²SCAN", "starting_structure": "a calculated one from the Alexandria database"}, "ground_state": {"method": "r²SCAN", "program": "dft", "energy_above_hull_meV_per_atom": 53, "magnetic_order": "antiferromagnetic"}, "notes_on_the_results": {"notes": ["Every transition is moved up by 0.72 eV, which makes the least direct gap 1.12 eV, as in HSE06. The band gap in HSE06 is 1.04 eV, and without phonons nothing is absorbed between the two.", "The transition across r²SCAN's least direct gap is forbidden or nearly so: its Kane energy 2|p|²/m is under 0.01 eV. The first transition at that point whose mean Kane energy is 1 eV or more lies 2.40 eV higher.", "Some polarisation reaches 1 per μm at 1.12 eV, and at 1.24 eV all of them do, a spread of 0.12 eV. The first polarisation lies at 21° from c and the last at 54° from c, 75° apart.", "Up to 8 eV, the mean ε₂, smoothed by 0.1 eV, has peaks of 12 at 1.4 eV and 8.3 at 6.4 eV.", "Light of 589 nm lies above the direct gap, so the index there is the real part of a complex one, which we haven't tested and which can change fast with the wavelength. The mean index rises by 0.9924 from 656 to 486 nm, for an Abbe number of 2.0, which doesn't count, since the crystal absorbs at or near those wavelengths.", "Sunlight (AM1.5G) offers 46.0 mA/cm² above the band gap of 1.04 eV, of which a film 500 nm thick on a mirror, with no reflection at its front, absorbs 43.1 by direct transitions. With only the radiative loss of a perfect absorber with that gap, a film's efficiency would be 29.7%. That is as uncertain as the absorption near the edge.", "The shift exceeds the gap that it corrects, so the strength of the absorption near the edge is uncertain. Where that absorption is strong, the index is uncertain too, even at long wavelengths. In a magnet one shift for all transitions is crude, and those within an ion's own shell, which colour many such crystals, are missing. With Pa, spin–orbit coupling could lower the edge by anything from almost nothing to about 1.2 eV, and no value from this spectrum is corrected for that. If p, d or f levels of Pa form a band edge, spin–orbit coupling mixes them, which can brighten a weak or forbidden transition, though not one that parity forbids, and can shrink the spread between polarisations. r²SCAN misplaces the f levels of Pa, so the transitions from or to them are unreliable.", "The remaining notes are on the crystal's structure and ground state.", "The ground state's moments on protactinium are the spins alone, without the orbital moments that spin–orbit coupling brings. The real moments on protactinium, and their order, may be quite different, or they may vanish."]}, "run_times": {"this_property": ["HSE06 single point with band energies, 2 runs (20 atoms, 18 k-points, bands at 7 k-points, spin-polarised): 21 to 31 min each on 16 vCPUs (Intel Xeon).", "PBEsol+U single point, 2 runs (20 atoms, 6 k-points, spin-polarised): 19 to 22 s each on 4 vCPUs (Intel Xeon).", "PBEsol+U search for the lowest filling of the orbitals (20 atoms, 6 k-points, spin-polarised, light settings): 4.6 min on 4 vCPUs (Intel Xeon).", "r²SCAN single point with independent-particle optics, 2 runs (20 atoms, 120 k-points, spin-polarised): 73 s (1 k-point for the optics, 93 empty bands) and 42 min (151 empty bands, k·p interpolation between the k-points) on 16 vCPUs (Intel Xeon).", "Together these used 26 vCPU-hours."]}}